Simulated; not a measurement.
{"property": "migration barrier of a dopant or an impurity", "host": "BeO", "host_structure": "wurtzite", "guest": "Pd", "defect": "interstitial Pd", "charge": 2, "unpaired_electrons": 0, "choice_of_charge": "A rough first look in r²SCAN tried the charges +2, +1 and 0. This one was taken as the lowest of those over part of the gap. It needn't be the stable one at a given Fermi level.", "definition": "The highest point of the lowest path that was found on which the guest can travel without end in at least one direction, counted from the defect's lowest form (a form is a relaxed local minimum), at a fixed charge and spin. As for diffusion in equilibrium, the path needn't pass through that form, though a guest that starts there has to get out of it first. The guest may take a host atom's site while that atom stays beside it (within 3.3 Å for the lowest form, unless the path has a lower one, and about 4.6 Å on the way, or 0.3 Å more in the larger cell). It leaves out the energy to form the defect, and any trapping at others.", "method": "Plane-wave PAW DFT in our DFT code, on the host's r²SCAN lattice, with the supercell fixed and all atoms free. Forms were relaxed from many starts and joined by climbing-image elastic bands, in r²SCAN at 420 eV, in 144 sites with one mean-value k-point. The search then went on from its low forms and hops in 432 sites with the Γ point. In all it took 379 relaxations and 387 bands in r²SCAN. r²SCAN's barrier is from single points on the deciding structures, at 520 eV with one mean-value k-point. HSE06's adds to each of those the change from r²SCAN to HSE06 in the 144-site cell, where both relaxed the forms and the bands. HSE06 had no search of its own. The barrier has no spin polarisation. Single points at 420 eV, with the searches' k-points, then tested the lowest form and the highest saddle against r²SCAN's triplet and, if that lay under 2.5 eV above, against a start with opposite spins. Warnings about magnetism can come from those. A charged cell has a uniform background, and no correction, which would nearly cancel in a barrier. There is no zero-point, thermal, spin–orbit or added dispersion term.", "known_errors": "Against measured barriers of interstitials, r²SCAN missed 13 in covalent semiconductors, mostly silicon, by 0.11 eV on average (at worst 0.75 too low); 5 of H, Li and He in TiO₂, SnO₂ and In₂O₃ by 0.42 eV on average (at worst 1.15 too low); and 10 loosely measured ones, most in nitrides, by 0.43 eV on average (at worst 1.15 too low). HSE06 did about as well. None was of a halogen or in HfO₂, ZrO₂ or Al₂O₃, and a measured barrier can include trapping or be along a harder direction. The search can miss a lower form or path. A second one, with other random starts and twice the effort, moved 3 of 97 barriers by over 0.1 eV. VASP, on the same structures, came within 0.02 eV of 18 r²SCAN barriers of closed-shell defects in hosts with a gap, on average, and 0.11 at worst.", "migration_barrier_eV": {"r2SCAN": 1.06, "HSE06": 1.04}, "r2SCAN_barrier_is_for_travel": "in all three dimensions, to within about 0.05 eV", "directions": {"about": "These are r²SCAN's as relaxed, and those by extent count from form A. Directions and planes are in the conventional cell, and stand for their equivalents, which together may span more dimensions than one path does. All but the lowest had a lighter search, and so are upper bounds.", "r2SCAN_barriers_by_extent_of_travel_eV": {"within the (0 0 1) plane": 1.05, "in all three dimensions": 1.09}}, "path": {"about": "Structures and energies here are r²SCAN's as relaxed, before the final single points, and energies count from form A. A letter stands for all of a form's copies by symmetry, and a hop may be taken either way. Up to five of the lowest forms are listed, with those on the path. Other atoms than those named may lie well off their sites.", "forms": {"A": {"r2SCAN_energy_eV": 0.0, "is": "Pd 0.7 Å from a site of Be, with a displaced Be atom 2.3 Å from it. Nearest to the guest are 2 O at 1.87 to 1.88 Å, 2 Be at 2.25 to 2.33 Å and 2 O at 2.30 Å."}, "B": {"r2SCAN_energy_eV": 0.11, "is": "Pd 0.8 Å from a site of Be, with a displaced Be atom 2.3 Å from it. Nearest to the guest are 2 O at 1.87 to 1.89 Å, 1 O at 2.27 Å and 1 Be at 2.32 Å."}, "C": {"r2SCAN_energy_eV": 0.12, "is": "Pd 0.8 Å from a site of Be, with a displaced Be atom 2.1 Å from it. Nearest to the guest are 2 O at 1.84 to 1.89 Å and 2 Be at 2.08 to 2.22 Å."}, "D": {"r2SCAN_energy_eV": 0.14, "is": "Pd 0.8 Å from a site of Be, with a displaced Be atom 2.1 Å from it. Nearest to the guest are 2 O at 1.85 to 1.90 Å, 2 Be at 2.14 to 2.21 Å and 1 O at 2.16 Å."}, "E": {"r2SCAN_energy_eV": 0.16, "is": "Pd 0.8 Å from a site of Be, with a displaced Be atom 2.2 Å from it. Nearest to the guest are 2 O at 1.86 to 1.89 Å, 1 Be at 2.21 Å and 1 O at 2.32 Å."}, "F": {"r2SCAN_energy_eV": 0.61, "is": "Pd between the sites. Nearest to the guest are 6 O at 1.95 to 2.29 Å and 4 Be at 2.12 to 2.32 Å."}, "G": {"r2SCAN_energy_eV": 0.79, "is": "Pd between the sites. Nearest to the guest are 6 O at 1.98 to 2.33 Å and at least 6 Be at 2.25 to 2.43 Å."}}, "hops": [{"hop": 1, "between": ["C", "A"], "largest_moves": "Be by 0.9 Å", "r2SCAN_energies_along_it_eV": [0.12, 0.19, 0.14, 0.04, 0.0]}, {"hop": 2, "between": ["C", "F"], "largest_moves": "Pd by 1.2 Å", "r2SCAN_energies_along_it_eV": [0.12, 0.55, 1.05, 0.77, 0.61], "is_the_highest": true}, {"hop": 3, "between": ["F", "G"], "largest_moves": "Be by 1.0 Å", "r2SCAN_energies_along_it_eV": [0.61, 0.78, 0.93, 0.87, 0.79]}], "a_sequence_of_hops_that_repeats": [1, 2, 3, 3, 2, 1], "at_the_highest_saddle": "Nearest to the guest are 4 O at 1.90 to 2.10 Å and 3 Be at 2.10 to 2.36 Å."}, "other_spins_with_energies_over_this_lowest_form": [{"unpaired_electrons": 2, "lowest_form_eV": {"r2SCAN": 0.15, "HSE06": 0.09}, "top_of_its_path_eV": {"r2SCAN": 0.99, "HSE06": 1.05}}], "r2SCAN_as_relaxed_by_sites_in_the_supercell_eV": {"144": 1.06, "432": 1.05, "144, for the larger cell's form and saddle": 1.06}, "structures": {"about": "The cells are the host's r²SCAN ones. The atoms are those within 4.5 Å of the guest, in Å from it, as r²SCAN relaxed them. The saddle needn't lie beside the lowest form.", "space_group": "P6_3mc (186)", "conventional_cell_ang": [[2.69, 0.0, 0.0], [-1.345, 2.33, 0.0], [0.0, 0.0, 4.37]], "supercell_ang": [[0.0, 13.979, 0.0], [-12.106, 6.99, 0.0], [0.0, 0.0, 17.479]], "lowest_form": ["Pd 0.00 0.00 0.00", "O -0.67 -0.39 1.70", "O 1.21 0.70 -1.25", "Be 0.91 0.52 1.99", "O -0.57 -1.97 -1.03", "O -2.00 0.50 -1.03", "Be -1.72 -0.99 -1.22", "Be 0.94 2.16 -0.52", "Be 2.34 -0.26 -0.52", "O 0.83 1.99 1.21", "O 2.14 -0.28 1.22", "Be -1.96 0.50 1.92", "Be -0.55 -1.95 1.92", "Be -1.86 2.08 -0.42", "Be 0.87 -2.65 -0.42", "Be 0.93 0.53 -2.79", "O -1.86 2.00 1.23", "O 0.81 -2.61 1.23", "O -0.48 2.80 -0.98", "O 2.18 -1.82 -0.98", "O -0.51 -0.29 -3.12", "Be -0.52 2.81 1.78", "Be 2.17 -1.86 1.78", "Be -1.85 -2.83 -0.31", "Be -3.37 -0.18 -0.31", "Be -0.44 -1.91 -2.77", "Be -1.88 0.57 -2.77", "O -3.25 -0.28 1.27", "O -1.87 -2.67 1.27", "O 0.86 0.49 3.53", "O -3.07 -1.78 -0.96", "O 2.26 2.90 -0.98", "O 3.64 0.51 -0.98", "Be 2.22 -1.84 -2.66", "Be -0.48 2.84 -2.66", "O 0.85 2.09 -3.23", "O 2.24 -0.31 -3.23", "Be 2.21 2.83 1.77", "Be 3.55 0.50 1.77", "O -1.91 0.51 3.53", "O -0.52 -1.91 3.53", "Be -0.54 -0.31 4.02", "Be -3.22 -1.86 1.81", "Be 3.58 2.07 -0.44", "O 0.88 -2.64 -3.18", "O -1.84 2.08 -3.18", "O 3.53 2.04 1.22", "O 0.84 -4.18 -0.96", "O -3.20 2.82 -0.96", "Be -0.50 4.38 -0.43", "Be 3.54 -2.62 -0.43", "O -0.51 2.80 3.42", "O 2.17 -1.84 3.42", "Be 3.58 0.49 -2.66", "Be 2.22 2.85 -2.66"], "highest_saddle": ["Pd 0.00 0.00 0.00", "O -0.60 0.86 1.58", "O -0.70 -1.01 -1.56", "O 0.60 -1.49 1.26", "O 0.63 1.55 -1.26", "Be -0.80 0.84 -1.75", "Be -0.76 -0.86 1.90", "Be 2.14 0.75 -0.63", "Be 0.76 -1.69 -1.49", "O 2.09 0.79 1.05", "Be 0.78 1.64 1.76", "O 2.08 -0.80 -1.29", "Be -2.05 -1.63 -0.68", "O -1.99 -1.54 1.02", "Be 2.06 -0.77 1.64", "O -2.07 1.56 -1.31", "Be -2.04 1.60 1.65", "Be 0.67 3.14 -0.61", "O 0.70 3.09 1.03", "Be -0.70 -0.92 -3.15", "Be 0.79 1.60 -2.98", "O -0.67 0.78 -3.34", "Be -3.36 0.75 -0.64", "O 0.71 -3.20 -1.27", "O -3.31 0.78 1.01", "Be 0.67 -3.13 1.57", "O -0.69 -0.82 3.42", "O -3.33 -0.80 -1.20", "Be 2.16 -0.76 -2.95", "Be -2.01 3.11 -0.64", "Be -3.36 -0.78 1.57", "O 0.77 1.59 3.36", "Be 3.40 -1.59 -0.64", "O -2.00 3.09 1.01", "O 0.76 -1.62 -3.37", "O 3.35 -1.55 1.01", "O 3.39 1.54 -1.18", "O -2.02 -3.15 -1.19", "O 2.05 -0.77 3.26", "Be -0.65 0.80 3.82", "Be -0.67 -3.92 -0.65", "Be -2.01 -3.13 1.56", "Be -2.21 1.65 -2.97", "O 2.07 0.77 -3.41", "O -0.66 -3.89 1.00", "Be 3.43 1.57 1.58", "O -0.66 3.87 -1.18", "O -2.03 1.58 3.29", "Be 0.71 -1.58 3.82", "Be -0.65 3.88 1.57", "O -2.06 -1.62 -3.46", "Be 2.09 0.78 3.82", "Be 0.71 -3.29 -2.94", "Be 2.05 -3.92 -0.64", "O 2.01 -3.87 1.00"]}, "warnings_in_any_run_including_those_set_aside": {"cutoff_below_recommended": "The cutoff of 420 eV is below the recommended 500 eV.", "changed_orbitals": "An atom's p, d or f electrons moved to other orbitals or atoms between two SCF runs.", "neb_electronic_states": "The barrier may be based on energies from two different electronic states.", "barrier_in_doubt": "The path is highest at an end point, so it has no barrier, to the accuracy of force_tolerance.", "neb_end_point": "The last end point is at least 0.200 eV higher than another geometry on the same side of the energy maximum, so the barrier from this end point is underestimated.", "lost_moment": "An atom or the cell lost its initial magnetic moment.", "changed_spin": "The magnetic moment of an atom or the cell changed by 0.2 Bohr magnetons between two SCF runs."}, "run_times": ["a first look at one charge, with several r²SCAN relaxations side by side, in our DFT code (145 atoms): 287 s on 16 vCPUs (AMD EPYC).", "a stretch of the search, which is many r²SCAN relaxations and elastic bands, in our DFT code, 16 runs (145 to 433 atoms): 186 to 7,369 s each on 16 vCPUs (AMD EPYC, Intel Xeon).", "r²SCAN single point, in our DFT code, 6 runs (145 atoms): 13 to 25 s each on 16 vCPUs (AMD EPYC).", "r²SCAN single point, at the higher cutoff and on the finer mesh, in our DFT code, 14 runs (433 atoms): 79 to 203 s each on 16 vCPUs (AMD EPYC).", "relaxations in r²SCAN and then in HSE06, in our DFT code, 6 runs (145 atoms): 85 to 222 s each on 16 vCPUs (AMD EPYC).", "elastic bands in r²SCAN and then in HSE06, with their ends' relaxations, in our DFT code, 8 runs (145 atoms): 285 to 2,509 s each on 16 vCPUs (AMD EPYC, Intel Xeon).", "HSE06 single point, in our DFT code, 2 runs (145 atoms): 64 to 108 s each on 16 vCPUs (AMD EPYC).", "r²SCAN single points that test a closed shell against spin-polarised states, in our DFT code (433 atoms): 332 s on 16 vCPUs (AMD EPYC).", "r²SCAN and HSE06 single points that test a closed shell against spin-polarised states, in our DFT code, 2 runs (145 atoms): 351 to 385 s each on 16 vCPUs (AMD EPYC)."]}